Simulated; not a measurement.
{"formula": "MgZnTe2", "space_group": "P-4m2", "property": "point defect", "of": {"defect": "Al on Mg's site"}, "method": {"name": "r²SCAN+rVV10 supercell at one k-point, searched from several starting structures in PBEsol, corrected for its size, and set against HSE06's band edges", "program": "VASP 6.6.1, with our DFT code for the band edges and the permittivity, and pydefect 0.10.1 for the correction"}, "notes": ["Charges from +1 to −1 were calculated, in a supercell of 48 atoms whose images lie 11.7 Å apart. There, at one mean-value k-point, away from Γ, VASP relaxed twelve defect structures with PBEsol, and then, with r²SCAN+rVV10, the best at each charge that the defect held. A relaxation stops, often at its first step in the second functional, once it is predicted to gain under 4 meV more in the first or 8 meV in the second, and that gain is counted. One that runs out of steps may have up to 50 meV left. The size correction (after Kumagai and Oba) uses a static permittivity of 8.6 to 8.8 by axis.", "The remaining notes are on the crystal's structure and ground state.", "The gap in r²SCAN+rVV10 is typically 20 to 30% too narrow, by our tests.", "With spin–orbit coupling a gap in r²SCAN+rVV10 is usually too narrow, so it needn't be nearer the real one than the gap without."], "caution": "Some of these results are doubtful; see the notes after them.", "values": {"host_band_gap_eV": 2.54, "stable_charges": [1, -1], "further_charges_may_be_stable": true, "transition_levels": [{"charges": "+1/-1", "above_valence_band_eV": 2.47, "below_conduction_band_eV": 0.08}], "formation_energy_with_fermi_level_at_valence_band_top_eV": {"+1": -1.25, "-1": 3.68}, "formation_energy_with_fermi_level_in_mid_gap_eV": 0.02, "growth_for_these_energies": {"favours_the_defect": "most", "chemical_potentials_from_elements_at_0_K_eV": {"Al": 0.0, "Mg": -1.13}, "in_equilibrium_with": ["the phases into which the crystal would decompose, in its place", "elemental Al", "solid MgTe from the Materials Project", "solid ZnTe from the Materials Project", "solid ZnAl₂Te₄ from the Materials Project"]}}, "structure": {"cell": {"a": 4.409, "c": 6.319}, "sites": [["Mg", "1a", 0, 0, 0], ["Zn", "1c", 0.5, 0.5, 0.5], ["Te", "2g", 0, 0.5, 0.2651]], "relaxed_in": "r²SCAN+rVV10", "starting_structure": "a calculated one, made by putting other elements into a structure from the Materials Project or the Crystallography Open Database and relaxing it with the learned potential PET-OMat"}, "ground_state": {"method": "r²SCAN+rVV10", "program": "our DFT code", "energy_above_hull_meV_per_atom": 21, "magnetic_order": "none"}, "notes_on_the_results": {"notes": ["Aligned by the mean electrostatic potential, HSE06's valence-band top lies 0.27 eV below r²SCAN+rVV10's, and its conduction-band bottom 0.17 eV above r²SCAN+rVV10's, whose gap is 2.11 eV with the supercell's settings. These values leave out spin–orbit coupling, which narrows the ground state's gap by 0.26 eV. Unless it is said below, a deep level stays put while those edges move, so its depth changes by that edge's shift.", "The level (+1/−1) takes more than one electron at once, but there the charge 0 lies 0.05 eV higher by a hydrogen-like estimate, so near that a negative U isn't shown.", "At a charge of +1, it has 4 Te at 2.65 Å, where Mg had 4 Te at 2.77 Å. At a charge of −1, it has 3 Te at 2.76 to 2.90 Å, 1 Mg at 2.92 Å and 2 Zn at 3.14 Å, where Mg had 4 Te at 2.77 Å (of which 1 Te is now 4.37 Å away), and lies 1.9 Å off the site.", "These energies put the crystal 21 meV per atom above its competing phases of other formulas, which is within the functional's error, so it is taken as level with them, which narrows the chemical potentials' range or fixes them.", "With the Fermi level less than 1.25 eV above the valence-band top its energy is below zero, so it would form until it had pushed the Fermi level back.", "The level (+1/−1) lies so near the conduction-band bottom that the charge −1 may not be stable. Only the nearest neighbours are listed, so longer bonds may be left out. HSE06 often makes so wide a gap too narrow, by a few tenths of an eV or, in the widest, by over 2 eV, so levels may lie further from one edge or both than is given, and one just inside the true gap may be missed. The edges' error also passes into the formation energies of charged states, and of those with a shallow or localised carrier.", "The remaining notes are on the crystal's structure and ground state.", "Another structure of this formula, one from Alexandria in space group I-42d, lies 6 meV per atom below the crystal."], "on_the_method": {"known_error": "Twenty donors' levels were 0.15 eV from measured ones on average, but the seven deeper than 0.1 eV were 0.4 off and the worst 1.4; formation energies were 0.5 eV off for Schottky and Frenkel pairs, nearly all in halides, and a like calculation of neutral oxygen vacancies was 0.8 eV off."}}, "run_times": {"this_property": ["Our DFT code, r²SCAN single point, 2 runs (4 atoms): 5 s (72 k-points) and 7 s (294 k-points) on 4 vCPUs (AMD EPYC).", "Our DFT code, r²SCAN single point with band energies, 2 runs (4 atoms, 72 k-points): 5 s (bands at 10 k-points) and 9 s (bands at 63 k-points) on 4 vCPUs (AMD EPYC).", "Our DFT code, HSE06 single point with band energies (4 atoms, 72 k-points, bands at 2 k-points): 29 s on 16 vCPUs (AMD EPYC).", "Our DFT code, r²SCAN single point with band energies (4 atoms, 245 k-points, bands at 4 k-points): 4 s on 4 vCPUs (Intel Xeon 6975P-C).", "Our DFT code, r²SCAN DFPT Γ-point phonons, permittivity and Born charges with their ground state (4 atoms, 108 k-points, 256-point k-mesh for the density and further k-points of its own for the field's response): 42 s on 4 vCPUs (Intel Xeon 6975P-C).", "pydefect, finite-size charge corrections, 14 runs: 2 to 4 s each on 4 vCPUs (AMD EPYC), summing to 40 s.", "Its runs, timed or not, include those on the perfect crystal, and any on an element, but not those behind its hull of competing phases."]}}